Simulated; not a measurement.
{"formula": "AuSb2Te", "space_group": "R-3m", "property": "optical response and colour of a metal", "method": {"name": "r²SCAN+rVV10", "program": "dft", "known_error": "In our tests on 21 metals, its reflectance near 633 nm missed the measured one by 4 percentage points in the median, but by 19 to 28 in copper, TiN and AuAl₂, and in an earlier test by 38 in VN."}, "notes": ["The spectrum is that of independent particles, without local fields or spin–orbit coupling. The free electrons' damping isn't calculated, but taken as 0.1 eV. The transitions between bands are smeared by 0.1 eV, and their lifetimes, which would smooth peaks and dips, are left out.", "A reflectance is a flat surface's at normal incidence, and the colour is that of its mirror reflection in daylight. They and ε are means over polarisations. The film is free-standing and has that mean ε, and the sunlight is AM1.5G. The sphere is far smaller than the wavelength, and a value for a range is a mean over photon energy.", "r²SCAN+rVV10 puts the filled d bands of Au too high, so any transitions from them begin too low, in a true metal by some tenths of an eV.", "The lowest plasmon is taken as the first energy at which ε₁ rises through zero with an ε₂ under 2, or under 5 if that zero is sharp. The strongest peak of energy loss can lie far higher. Over 8 eV ε₁ often grazes zero, so the plasmon can be many eV wide, and another zero could have counted. Its energy hasn't been tested against measurement."], "values": {"unscreened_plasma_energy_of_free_electrons_eV": 8.94, "least_unscreened_plasma_energy_over_polarisations_eV": 8.49, "polarisation_of_plasmon_and_onset": "along c", "lowest_plasmon_eV": 16.08, "interband_onset_eV": null, "reflectance_percent": {"450 nm": 85, "550 nm": 86, "633 nm": 88, "650 nm": 89}, "permittivity_at_633_nm": {"ε1": -31, "ε2": 12}, "interband_ε2": {"0.5 eV": 116, "0.75 eV": 69, "1 eV": 52, "1.25 eV": 40, "1.5 eV": 25, "2 eV": 11, "3 eV": 4.7, "5 eV": 2.8}, "plasmonic_quality_−ε1/ε2_at_633_nm": 2.6, "colour_CIELAB": {"L*": 94, "a*": 1, "b*": 1, "C*": 1}, "sunlight_absorbed_by_an_opaque_piece_percent": 12, "daylight_through_a_10_nm_film_percent": 20, "width_of_hyperbolic_range_eV": 0.0, "absorption_of_a_small_sphere_in_water_um2_per_um3": {"400 to 700 nm": 6.8, "700 to 1350 nm": 1.1}, "mean_interband_ε2_from_800_to_2500_nm": 56}, "structure": {"cell": {"a": 4.167, "c": 20.933}, "sites": [["Au", "3a", 0, 0, 0], ["Sb", "6c", 0, 0, 0.264], ["Te", "3b", 0, 0, 0.5]], "relaxed_in": "r²SCAN+rVV10", "starting_structure": "a calculated one from the Alexandria database"}, "ground_state": {"method": "r²SCAN+rVV10", "program": "dft", "energy_above_hull_meV_per_atom": 60, "magnetic_order": "none"}, "notes_on_the_results": {"notes": ["The free electrons' plasma energy is 8.94 eV (8.5 across c and 9.8 along c). The plasmon is given for light polarised along c, where the crystal conducts best. With the transitions between bands, the lowest plasmon lies at 16.08 eV, where that polarisation's ε₁ rises through zero and ε₂, with the free electrons' part, is 0.64.", "Up to 8 eV, the mean ε₂ of the transitions between bands has a local peak of 5.4 at 6.5 eV. For light polarised along c, the ε₂ of the transitions between bands is already over 1 at 0.3 eV, the lowest energy that is looked at, so no onset is given. A clear window, in which it stays under 1 just above the plasmon, is looked for only where the plasmon lies under 5 eV.", "At 633 nm, depending on the polarisation, it reflects 87% across c and 91% along c, a contrast of 3 points by the unrounded values.", "Between 0.5 and 5 eV, a small sphere of it in water absorbs with its most prominent peak at 4.50 eV, where its cross-section for each volume is 191 μm² per μm³ and ε is −4.1 + 2.3i for the polarisation that absorbs most. The sphere's plasmon needs ε₁ near −3.5 and a small ε₂.", "From 6.14 eV to 6.48 eV, ε₁ is negative for one polarisation and positive for another. But to count as hyperbolic it has to be larger in size than ε₂ in both, and no such range is 0.05 eV wide. Within that stretch it comes nearest at 6.36 eV, where ε is 0.68 + 4.9i across c and −1.7 + 3.2i along c.", "The remaining notes are on the crystal's structure and ground state.", "The crystal's relaxation began in space group C2/m with 4 atoms in the primitive cell, and ended within 0.03 Å of the higher symmetry of space group R-3m."]}, "run_times": {"this_property": ["r²SCAN+rVV10 single point with independent-particle optics (4 atoms, 784 k-points, 64 bands, k·p interpolation between the k-points): 45 s on 4 vCPUs (AMD EPYC)."]}}